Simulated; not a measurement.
{"formula": "Rh4Pt4Sb", "space_group": "I4/mmm", "property": "Mössbauer parameters", "of": {"nucleus": "121Sb"}, "method": {"name": "r²SCAN", "program": "dft", "known_error": "In our tests its isomer shifts missed 16 measured ones by 0.5 mm/s on average, and its quadrupole couplings missed 83 measured ones of various elements, three of them Sb's, by 10% in the median."}, "notes": ["The parameters are for atoms at rest. Velocities are for the γ ray of 37.13 keV. The coupling is eQVzz, for the ground level's tabulated quadrupole moment Q of −543 mb (Stone, IAEA, INDC(NDS)-0833, 2021).", "The isomer shift is against InSb, from the density at the nucleus by a straight line that is fitted to the measured shifts of 16 sites. In our tests that line put InSb itself at +0.47 mm/s, and not at zero. How well it ranks similar crystals hasn't been tested.", "Spin–orbit coupling is left out, which can move the gradients at and beside Pt and Sb. In our tests it moved some heavy elements' by next to nothing, and Bi's in Bi₂Se₃ by over half."], "structure": {"cell": {"a": 8.328, "c": 3.894}, "sites": [["Rh", "8h", 0.3352, 0.3352, 0], ["Pt", "8i", 0.3315, 0, 0], ["Sb", "2a", 0, 0, 0]], "relaxed_in": "r²SCAN", "starting_structure": "a calculated one from the Alexandria database"}, "values": {"sites": {"Sb": {"isomer_shift_mm_per_s": 3.69, "quadrupole_coupling_mm_per_s": 2.0, "Vzz_1e21_V_per_m2": -4.56, "asymmetry": 0, "Vzz_axis": "along c"}}}, "ground_state": {"method": "r²SCAN", "program": "dft", "energy_above_hull_meV_per_atom": 37, "magnetic_order": "none"}, "notes_on_the_results": {"notes": ["By Löwdin's projections, Sb's valence shell holds 1.46 s and 3.16 p electrons, of which the p orbital along the axis of Vzz holds 1.05 electrons, and the two across it 1.05 each on average. These counts move charge from anions to cations, so they compare only between sites with like neighbours, and to about 0.03 electron. In our tests an imbalance of under 0.2 electron followed the gradient poorly. In a few test crystals an s electron was worth about −19 mm/s of shift, and a p electron +1."]}, "run_times": {"this_property": ["r²SCAN single point with electric field gradients (9 atoms, 3,000 k-points): 20 s on 16 vCPUs (AMD EPYC).", "r²SCAN single point with electric field gradients (9 atoms, 1,440 k-points): 33 s on 4 vCPUs (AMD EPYC).", "r²SCAN single point (9 atoms, 648 k-points): 27 s on 4 vCPUs (AMD EPYC).", "Together these used 9.3 vCPU-minutes."]}}